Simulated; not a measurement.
{"formula": "BaCeO3", "space_group": "Imma", "property": "infrared spectrum", "method": {"name": "r²SCAN, from the harmonic vibrations at Γ and the Born charges", "program": "dft", "known_error": "In our tests of r²SCAN on 200 measured infrared and Raman lines of 41 crystals, half of the frequencies were within 1.6% and nine in ten within 7%, soft ones worst, but no intensity was compared with a measurement."}, "notes": ["By symmetry, the optical modes are 3Ag + 2B1g + 3B2g + 4B3g, seen in Raman spectra alone; 5B1u + 4B2u + 4B3u, seen in infrared spectra alone; and 2Au, seen in neither.", "Only a few kinds of bond are examined in naming a mode's motion, so it may also stretch others.", "The lines are at their harmonic, transverse frequencies. Stability away from Γ wasn't calculated. Intensities are areas, averaged over directions and for a mole of the formula as it's written. A relative one has the largest as 100, and is null where symmetry forbids the line. Brackets give the direction of the field that is absorbed. Only the main shares of the kinetic energy are given.", "The remaining notes are on the crystal's structure and ground state.", "The gap in r²SCAN is typically 20 to 30% too narrow, by our tests."], "caution": "Some of these results are doubtful; see the notes after them.", "values": {"infrared_active_lines": 13, "strongest_line_cm-1": 372, "its_intensity_km_per_mol": 1218, "total_intensity_km_per_mol": 6120, "highest_polar_longitudinal_frequency_cm-1": 598, "lines": [{"frequency_cm-1": 61, "symmetry": "B2g", "relative_intensity": null, "raman_active": true, "kinetic_energy": "Ba 60%, O 40%"}, {"frequency_cm-1": 72, "symmetry": "B1g", "relative_intensity": null, "raman_active": true, "kinetic_energy": "O 100%"}, {"frequency_cm-1": 79, "symmetry": "B3u (∥ a)", "relative_intensity": 16, "raman_active": false, "kinetic_energy": "Ba 47%, O 38%"}, {"frequency_cm-1": 96, "symmetry": "B3g", "relative_intensity": null, "raman_active": true, "kinetic_energy": "Ba 99%"}, {"frequency_cm-1": 109, "symmetry": "Ag", "relative_intensity": null, "raman_active": true, "kinetic_energy": "Ba 98%"}, {"frequency_cm-1": 110, "symmetry": "B2u (∥ b)", "relative_intensity": 9, "raman_active": false, "kinetic_energy": "Ba 57%, Ce 27%, O 16%"}, {"frequency_cm-1": 111, "symmetry": "B2g", "relative_intensity": null, "raman_active": true, "kinetic_energy": "O 63%, Ba 37%"}, {"frequency_cm-1": 126, "symmetry": "B1u (∥ c)", "relative_intensity": 6, "raman_active": false, "kinetic_energy": "Ba 57%, Ce 32%"}, {"frequency_cm-1": 158, "symmetry": "B3u (∥ a)", "relative_intensity": 0, "raman_active": false, "kinetic_energy": "O 82%"}, {"frequency_cm-1": 183, "symmetry": "Au", "relative_intensity": null, "raman_active": false, "kinetic_energy": "O 73%, Ce 27%"}, {"frequency_cm-1": 184, "symmetry": "B2u (∥ b)", "relative_intensity": 44, "raman_active": false, "kinetic_energy": "Ce 56%, O 44%"}, {"frequency_cm-1": 194, "symmetry": "B3u (∥ a)", "relative_intensity": 48, "raman_active": false, "kinetic_energy": "O 69%, Ce 29%"}, {"frequency_cm-1": 195, "symmetry": "B1u (∥ c)", "relative_intensity": 29, "raman_active": false, "kinetic_energy": "Ce 76%, O 24%"}, {"frequency_cm-1": 226, "symmetry": "Au", "relative_intensity": null, "raman_active": false, "kinetic_energy": "Ce 73%, O 27%"}, {"frequency_cm-1": 227, "symmetry": "B1u (∥ c)", "relative_intensity": 37, "raman_active": false, "kinetic_energy": "O 65%, Ce 34%"}, {"frequency_cm-1": 229, "symmetry": "Ag", "relative_intensity": null, "raman_active": true, "kinetic_energy": "O 99%"}, {"frequency_cm-1": 241, "symmetry": "B2u (∥ b)", "relative_intensity": 30, "raman_active": false, "kinetic_energy": "Ce 71%, O 28%"}, {"frequency_cm-1": 272, "symmetry": "B1u (∥ c)", "relative_intensity": 21, "raman_active": false, "kinetic_energy": "O 87%"}, {"frequency_cm-1": 290, "symmetry": "B2g", "relative_intensity": null, "raman_active": true, "kinetic_energy": "O 97%"}, {"frequency_cm-1": 291, "symmetry": "B3g", "relative_intensity": null, "raman_active": true, "kinetic_energy": "O 99%"}, {"frequency_cm-1": 320, "symmetry": "B3g", "relative_intensity": null, "raman_active": true, "kinetic_energy": "O 100%", "motion": "stretches Ce–O"}, {"frequency_cm-1": 322, "symmetry": "Ag", "relative_intensity": null, "raman_active": true, "kinetic_energy": "O 99%"}, {"frequency_cm-1": 335, "symmetry": "B1g", "relative_intensity": null, "raman_active": true, "kinetic_energy": "O 100%", "motion": "stretches Ce–O"}, {"frequency_cm-1": 359, "symmetry": "B2u (∥ b)", "relative_intensity": 82, "raman_active": false, "kinetic_energy": "O 98%", "motion": "stretches Ce–O"}, {"frequency_cm-1": 372, "symmetry": "B3u (∥ a)", "relative_intensity": 100, "raman_active": false, "kinetic_energy": "O 97%", "motion": "stretches Ce–O"}, {"frequency_cm-1": 389, "symmetry": "B1u (∥ c)", "relative_intensity": 80, "raman_active": false, "kinetic_energy": "O 98%", "motion": "stretches Ce–O"}, {"frequency_cm-1": 677, "symmetry": "B3g", "relative_intensity": null, "raman_active": true, "kinetic_energy": "O 100%", "motion": "stretches Ce–O"}]}, "structure": {"cell": {"a": 6.221, "b": 8.777, "c": 6.284}, "sites": [["Ba", "4e", 0, 0.25, 0.4902], ["Ce", "4a", 0, 0, 0], ["O", "4e", 0, 0.25, 0.9162], ["O", "8g", 0.25, 0.0472, 0.25]], "relaxed_in": "r²SCAN", "starting_structure": "a calculated one from the Materials Project"}, "ground_state": {"method": "r²SCAN", "program": "dft", "energy_above_hull_meV_per_atom": 0, "magnetic_order": "none"}, "notes_on_the_results": {"notes": ["The second strongest line, at 359 cm⁻¹, is 82% as strong as the strongest, so a small error could make them change places.", "The Born charges, as means over directions and each element's atoms, are 2.65 for Ba, 5.64 for Ce and −2.76 for O. A line's dipole needn't follow from the mean Born charges, since their principal values run from −4.80 to −1.57 for O."]}, "run_times": {"this_property": ["r²SCAN DFPT Γ-point phonons, permittivity and Born charges with their ground state (10 atoms, 108 k-points, 288-point k-mesh for the field's response in a reduced basis, 768-point k-mesh for the sum of the electric susceptibility): 8.9 min on 16 vCPUs (Intel Xeon)."]}}